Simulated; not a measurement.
{"formula": "Ba6AsS2Cl3", "space_group": "C2/m", "property": "band gap", "method": {"name": "HSE06, without phonons or spin–orbit coupling", "program": "dft", "known_error": "In our tests HSE06 closed several narrow gaps, of up to 0.3 eV, and an optical one of 0.75 eV. A zero can also be false where the real crystal has a lower symmetry."}, "notes": ["The calculation keeps the crystal's symmetry, so it could miss a gap that needs orbitals or charges to order, or atoms to pair."], "values": {"band_gap_eV": 0.0}, "structure": {"cell": {"a": 7.874, "b": 13.665, "c": 7.792, "beta": 109.7}, "sites": [["Ba", "4i", 0.258, 0, 0.7641], ["Ba", "8j", 0.2469, 0.1682, 0.236], ["As", "2a", 0, 0, 0], ["S", "4g", 0, 0.3333, 0], ["Cl", "2d", 0, 0.5, 0.5], ["Cl", "4h", 0, 0.1645, 0.5]], "relaxed_in": "r²SCAN+rVV10", "starting_structure": "a calculated one from the Alexandria database"}, "ground_state": {"method": "r²SCAN+rVV10", "program": "dft", "energy_above_hull_meV_per_atom": 2, "band_gap_eV": 0.0, "magnetic_order": "none"}, "run_times": {"this_property": ["HSE06 single point with band energies (12 atoms, 36 k-points, bands at 9 k-points): 31 s on 16 vCPUs (Intel Xeon)."]}}